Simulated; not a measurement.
{"formula": "TiO2", "space_group": "Pbcn", "property": "point defect", "of": {"defect": "interstitial O"}, "method": {"name": "r²SCAN supercell at one k-point, searched from several starting structures in PBEsol, relaxed in VASP, given its energies by single points in our DFT code, corrected for its size, and set against HSE06's band edges", "program": "VASP 6.6.1 for the supercells' structures, with our DFT code for their energies, our DFT code for the band edges and the permittivity, and pydefect 0.10.1 for the correction", "known_error": "This sort of defect wasn't checked systematically, but donors' levels deeper than 0.1 eV were 0.4 eV from measured ones on average, and anion vacancies' 0.6 eV; formation energies were 0.5 eV off for Schottky and Frenkel pairs, nearly all in halides, and a like calculation of neutral oxygen vacancies was 0.8 eV off. All those tests but the oxygen vacancies' had VASP's energies for the supercells, and not our DFT code's. The cells weren't relaxed again in our DFT code, which would usually change the energies only slightly. A capture's relaxation and emission peak are more sensitive to that."}, "notes": ["Charges from +2 to −2 were calculated, in a supercell of 96 atoms whose images lie 10.6 Å apart. There, at one mean-value k-point, away from Γ, VASP relaxed 19 defect structures with PBEsol, and then, with r²SCAN, the best at each charge that the defect held. A relaxation stops, often at its first step in the second functional, once it is predicted to gain under 4 meV more in the first or 8 meV in the second, and that gain is counted. One that runs out of steps may have up to 50 meV left. The size correction (after Kumagai and Oba) uses a static permittivity of 31 to 88 by axis.", "The remaining notes are on the crystal's structure and ground state.", "A real form can lie above another if it is made at high pressure or temperature. DFT can also misrank two forms, as r²SCAN puts rutile above anatase, and hcp Co above bcc.", "In a wide-gap oxide of Ti, V, Nb, Ta, Mo or W, the gap in r²SCAN is typically 0 to 15% below the measured edge of absorption, by our tests."], "caution": "Some of these results are doubtful; see the notes after them.", "structure": {"cell": {"a": 4.545, "b": 5.513, "c": 4.894}, "sites": [["Ti", "4c", 0, 0.1757, 0.25], ["O", "8d", 0.2289, 0.1182, 0.5808]], "relaxed_in": "r²SCAN", "starting_structure": "a measured one from the Crystallography Open Database"}, "values": {"host_band_gap_eV": 4.19, "stable_charges": null, "transition_levels": [{"charges": "+2/+1", "above_valence_band_eV": 1.23, "below_conduction_band_eV": 2.97}, {"charges": "+1/0", "above_valence_band_eV": 1.25, "below_conduction_band_eV": 2.94}, {"charges": "0/-2", "above_valence_band_eV": 2.41, "below_conduction_band_eV": 1.78}], "formation_energy_with_fermi_level_at_valence_band_top_eV": {"+2": 1.04, "+1": 2.27, "0": 3.52, "-1": 6.66, "-2": 8.34}, "formation_energy_with_fermi_level_in_mid_gap_eV": 3.52, "growth_for_these_energies": {"favours_the_defect": "most", "chemical_potentials_from_elements_at_0_K_eV": {"O": -1.1}, "in_equilibrium_with": ["O₂ gas at 1000 K and 1 bar"]}, "opposite_growth": {"chemical_potentials_from_elements_at_0_K_eV": {"O": -3.87}, "in_equilibrium_with": ["solid Ti₆O₁₁ from the Materials Project"], "adds_to_formation_energy_eV": 2.77}, "unpaired_electrons": {"+2": 0, "+1": 1, "0": 0, "-2": 0}}, "ground_state": {"method": "r²SCAN", "program": "our DFT code", "energy_above_hull_meV_per_atom": 8, "magnetic_order": "none"}, "notes_on_the_results": {"notes": ["Aligned by the mean electrostatic potential, HSE06's valence-band top lies 0.61 eV below r²SCAN's, and its conduction-band bottom 0.56 eV above r²SCAN's, whose gap is 3.02 eV with the supercell's settings. Unless it is said below, a deep level stays put while those edges move, so its depth changes by that edge's shift.", "The formation energies and levels are from single points in our DFT code with r²SCAN, at the same k-point, on the structures that VASP relaxed: the perfect cell's and the defect's at charges of +2, +1, 0, −1 and −2, and also as the trapped hole distorts it. The elements' energies are our DFT code's too, as the chemical potentials are. The structures, the spins, the orbitals that decide which states count and the relaxation that follows a capture are VASP's. So are r²SCAN's own gap and band edges above, and the energy by which the perfect crystal traps a carrier, which therefore compares only roughly with the energies here.", "The level (0/−2) takes more than one electron at once (negative U), and there the charge −1 lies 0.73 eV higher.", "At a charge of −2, it has 4 Ti at 2.03 to 2.12 Å and 3 O at 2.10 to 2.23 Å, and one O atom has moved 0.9 Å away from it. At a charge of 0, it has 1 O at 1.46 Å. At a charge of +1, with one unpaired electron and 70% of the atoms' spin on two O, it has 1 O at 1.36 Å. At a charge of +2, it has 2 O at 1.46 Å.", "From its element at 0 K, whatever else that would form, it costs 1.10 eV less.", "No figures are given for its capture of an electron at a charge of +1, since its two charges' structures may be different orientations of the defect.", "A separate search, for the crystal's doping limits, found this defect lower, with a formation energy at the valence-band top of 11.86 eV at a charge of −3 (for a charged state, that is VASP's energy plus the two codes' difference in this study). So which charges are stable isn't settled, nor is any level or energy that this undercuts.", "These numbers aren't settled, and are only for information. The charges that came out stable are +2, +1, 0 and −2.", "O₂ is taken as no richer than at 1000 K and 1 bar, and all else is at 0 K. With the Fermi level less than 0.02 eV below the conduction-band bottom its energy is below zero, so it would form until it had pushed the Fermi level back.", "The charge +1 is stable by only 0.01 eV, which is within this method's error, so it may not be stable at all. Each charge's spin was chosen at a k-point that splits degenerate levels, and in PBEsol unless another came close there, so a higher one may be the true one. Only the nearest neighbours are listed, so longer bonds may be left out. In such a compound of Ti, HSE06's gap may be too wide as well as too narrow, and the levels' depths err with it. The edges' error also passes into the formation energies of charged states, and of those with a shallow or localised carrier.", "The remaining notes are on the crystal's structure and ground state.", "The crystal lies 8 meV per atom above another structure of this formula, a measured one (COD 7206075) in space group I4_1/amd."]}, "run_times": {"this_property": ["Our DFT code, r²SCAN single point, 8 runs: from 7 s (12 atoms, 72 k-points) to 60 s (97 atoms, 1 k-point, spin-polarised, charged cell) on 4 vCPUs, summing to 5.2 min.", "Our DFT code, HSE06 single point with band energies (12 atoms, 54 k-points, bands at 4 k-points): 35 s on 16 vCPUs (AMD EPYC).", "Our DFT code, r²SCAN single point with band energies, 2 runs (12 atoms, 192 k-points): 8 s (bands at 4 k-points) and 10 s (bands at 18 k-points) on 4 vCPUs.", "Our DFT code, r²SCAN DFPT Γ-point phonons, permittivity and Born charges with their ground state (12 atoms, 72 k-points, further k-points of its own for the field's response): 19 s on 16 vCPUs (AMD EPYC).", "pydefect, finite-size charge corrections, 28 runs: 2 to 4 s each on 4 vCPUs (AMD EPYC), summing to 70 s.", "Its runs, timed or not, include those on the perfect crystal, and any on an element, but not those behind its hull of competing phases."]}}